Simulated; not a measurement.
{"formula": "Ba3Cr2PuO9", "space_group": "P-3m1", "property": "magnetic ground state among collinear orders", "method": {"name": "r²SCAN+U (U = 1 eV on Cr)", "program": "dft", "known_error": "On oxides and halides with a U in our tests, it told rightly whether a magnet has a net moment or is an antiferromagnet in 158 of 184, missed measured ordered moments by 0.3 μB on average, and gave an order to 10 of 11 that really have none."}, "notes": ["The moments are spins alone, and a site's is that within a sphere whose radius is about 0.4 of its atom's shortest bond.", "A label such as O1 counts that element's sites, in the structure's order.", "In our tests on oxides, the gap in r²SCAN with a U missed measured ones by 0.5 eV on average, and was about as often too wide as too narrow."], "caution": "Some of these results are doubtful; see the notes after them.", "values": {"magnetic_order": "antiferromagnetic", "kind_of_order_is_decided_in_this_method": true, "net_moment_μB_per_formula_unit": 0.0, "site_moments_μB": {"Cr": [2.36, -2.36], "Pu": [0.04, -0.04], "O1": [0.05, -0.05, 0.0]}, "list_of_orders": [{"order": "the ground state's order (spins opposed in 2/3 of the Cr–Cr pairs at 3.97 Å and 2/3 at 5.92 Å)", "energy_meV_per_magnetic_atom": -206}, {"order": "spins opposed in 1/3 of the Cr–Cr pairs at 3.97 Å and 2/3 at 5.92 Å", "energy_meV_per_magnetic_atom": -181}, {"order": "spins opposed in all of the Cr–Cr pairs at 3.97 Å and all at 5.92 Å", "energy_meV_per_magnetic_atom": -84}, {"order": "spins opposed in all of the Cr–Cr pairs at 3.97 Å and none at 5.92 Å", "energy_meV_per_magnetic_atom": -82}, {"order": "parallel spins", "energy_meV_per_magnetic_atom": 0}]}, "structure": {"cell": {"a": 5.746, "c": 7.091}, "sites": [["Ba", "1a", 0, 0, 0], ["Ba", "2d", "1/3", "2/3", 0.313], ["Cr", "2d", "1/3", "2/3", 0.8476], ["Pu", "1b", 0, 0, 0.5], ["O", "3e", 0.5, 0, 0], ["O", "6i", 0.1685, 0.8315, 0.6685]], "relaxed_in": "r²SCAN+U (U = 1 eV on Cr)", "starting_structure": "a calculated one from the Alexandria database"}, "ground_state": {"method": "r²SCAN+U", "program": "dft", "energy_above_hull_meV_per_atom": 44}, "notes_on_the_results": {"notes": ["By their coarse meshes of k-points, the list's energies can be several meV off.", "Spins are opposed in 2/3 of the Cr–Cr pairs at 3.96 Å. The spins form alternating (102) layers, 2.9 Å apart. The pairs that O bridges at over 140° are Cr–O–Cr at 3.96 Å (180°), 2/3 opposed.", "This is the lowest state found from nine collinear starts. The list's distances and energies, per Cr, are from rougher runs with fewer k-points, on the structure relaxed from parallel spins. With the two compared states relaxed and with the full k-points, this state lies 211 meV per Cr below parallel spins. The list leaves out further states, from −54 up.", "In its magnetic order, a distortion strains the crystal by up to 0.3%, which is averaged out in the structure that is given.", "The ground state leaves out spin–orbit coupling, which may narrow its gap, as it does those of UO₃'s forms by 0.4 to 1.0 eV (Wei et al., 2025), and KPaO₃'s by 0.7 eV in our test.", "Its bands and formation energy have no values with spin–orbit coupling, since the further runs for that didn't find the crystal's gap again, even without the coupling.", "The sizes of their spin moments in μB with the coupling, and in brackets without it, are: Cr 2.36 (2.35), Pu 0.20 (0.09)."]}}